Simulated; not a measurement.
{"formula": "Cu2InAlTe4", "space_group": "I-4", "property": "point defect", "of": {"defect": "interstitial H"}, "method": {"name": "r²SCAN+rVV10 supercell at one k-point, searched from several starting structures in PBEsol, corrected for its size, and set against HSE06's band edges", "program": "VASP 6.6.1, with our DFT code for the band edges and the permittivity, and pydefect 0.10.1 for the correction", "known_error": "Hydrogen's levels were 0.07 eV from measured ones on average in eight semiconductors; formation energies were 0.5 eV off for Schottky and Frenkel pairs, nearly all in halides, and a like calculation of neutral oxygen vacancies was 0.8 eV off."}, "notes": ["Charges from +1 to −1 were calculated, in a supercell of 48 atoms whose images lie 11.4 Å apart. There, at one mean-value k-point, away from Γ, VASP relaxed eleven defect structures with PBEsol, and then, with r²SCAN+rVV10, the best at each charge that the defect held. A relaxation stops, often at its first step in the second functional, once it is predicted to gain under 4 meV more in the first or 8 meV in the second, and that gain is counted. One that runs out of steps may have up to 50 meV left. The size correction (after Kumagai and Oba) uses a static permittivity of 11.6 to 11.9 by axis.", "H₂ is taken as no richer than at 1000 K and 1 bar, and all else is at 0 K.", "Only its likeliest places were calculated, so a lower one may have been missed. Only the nearest neighbours are listed, so longer bonds may be left out.", "The remaining notes are on the crystal's structure and ground state.", "r²SCAN+rVV10 puts Cu's and Ag's filled d levels too high, so such a compound's gap is typically 0.6 to 1.1 eV too narrow, and can close.", "With spin–orbit coupling a gap in r²SCAN+rVV10 is usually too narrow, so it needn't be nearer the real one than the gap without."], "structure": {"cell": {"a": 6.106, "c": 12.182}, "sites": [["Cu", "2a", 0, 0, 0], ["Cu", "2c", 0, 0.5, 0.25], ["In", "2b", 0, 0, 0.5], ["Al", "2d", 0, 0.5, 0.75], ["Te", "8g", 0.2286, 0.2372, 0.1303]], "relaxed_in": "r²SCAN+rVV10", "starting_structure": "a calculated one, made by putting other elements into a structure from the Materials Project or the Crystallography Open Database and relaxing it with the learned potential PET-OMat"}, "values": {"host_band_gap_eV": 1.55, "stable_charges": [1, -1], "transition_levels": [{"charges": "+1/-1", "above_valence_band_eV": 0.51, "below_conduction_band_eV": 1.04}], "formation_energy_with_fermi_level_at_valence_band_top_eV": {"+1": 1.39, "0": 2.18, "-1": 2.42}, "formation_energy_with_fermi_level_in_mid_gap_eV": 1.64, "growth_for_these_energies": {"favours_the_defect": "most", "chemical_potentials_from_elements_at_0_K_eV": {"H": -0.71}, "in_equilibrium_with": ["H₂ gas at 1000 K and 1 bar"]}, "capture_of_a_carrier": {"charge_before": 0, "captures": "hole", "zero_phonon_line_eV": 0.79, "relaxation_energy_eV": 0.48, "mean_phonon_energy_meV": 54, "huang_rhys_factor": null, "classical_barrier_to_nonradiative_capture_eV": 0.05, "emission_peak_if_radiative_eV": null, "emission_width_at_300_K_eV": null}}, "ground_state": {"method": "r²SCAN+rVV10", "program": "our DFT code", "energy_above_hull_meV_per_atom": 2, "magnetic_order": "none"}, "notes_on_the_results": {"notes": ["Aligned by the mean electrostatic potential, HSE06's valence-band top lies 0.43 eV below r²SCAN+rVV10's, and its conduction-band bottom 0.13 eV above r²SCAN+rVV10's, whose gap is 0.99 eV with the supercell's settings. These values leave out spin–orbit coupling, which narrows the ground state's gap by 0.18 eV. Unless it is said below, a deep level stays put while those edges move, so its depth changes by that edge's shift.", "The level (+1/−1) takes more than one electron at once (negative U), and there the charge 0 lies 0.27 eV higher.", "At a charge of +1, it has 1 Cu at 1.58 Å and 1 Te at 1.92 Å. At a charge of −1, it has 1 Al at 1.67 Å and 1 In at 2.13 Å.", "At a charge of 0 the defect can capture a hole from the valence-band top, which frees 0.79 eV. The atoms then move, by 6.4 amu^½ Å in mass-weighted distance, and give 0.48 eV to phonons, so the emission peaks at 0.30 eV. By the forces that set off that motion, the phonons' mean energy is 54 meV, and so the Huang–Rhys factor is 9.0. That makes the band 0.38 eV wide at half its height in the cold, and 0.43 eV at 300 K. The two states' parabolas cross 0.05 eV up, which is the classical barrier to capture without light. Any error in HSE06's gap passes into these energies. This capture is at the level (+1/0), 0.79 eV above the valence-band top and 0.76 eV below the conduction-band bottom. That isn't among the levels above, since the state at a charge of 0 misses being stable by 0.27 eV where it comes nearest. In that state, with one unpaired electron and 55% of the atoms' spin on one Cu and one H, it has 1 Cu at 1.61 Å. Stiff modes rule the phonons' mean energy, and far softer ones the atoms' motion, so that Huang–Rhys factor can't be trusted. By these energies so much of what the capture frees goes to phonons that it would hardly give light, so its peak and width are only for information. In our tests in GaN, this method's emission peaks were 0.15 to 0.9 eV too low."]}, "run_times": {"this_property": ["Our DFT code, r²SCAN single point, 2 runs (8 atoms): 8 s (4×4×4 k-mesh) and 15 s (200 k-points) on 4 vCPUs (AMD EPYC).", "Our DFT code, r²SCAN single point with band energies, 3 runs (8 atoms): from 12 s (4×4×4 k-mesh, bands at 23 k-points) to 22 s (4×4×4 k-mesh, bands at 62 k-points) on 4 vCPUs (AMD EPYC), summing to 46 s.", "Our DFT code, HSE06 single point with band energies (8 atoms, 75 k-points, bands at 2 k-points): 67 s on 16 vCPUs (AMD EPYC).", "Our DFT code, r²SCAN DFPT Γ-point phonons, permittivity and Born charges with their ground state (8 atoms, 5×5×5 k-mesh, 7×7×7 k-mesh for the density and further k-points of its own for the field's response): 89 s on 16 vCPUs (AMD EPYC).", "pydefect, finite-size charge corrections, 13 runs: 2 s each on 4 vCPUs, summing to 26 s.", "Its runs, timed or not, include those on the perfect crystal, and any on an element, but not those behind its hull of competing phases."]}}